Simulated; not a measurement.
{"step": "Si–C + H₂ → Si–H + H–C", "site": "a vacancy of O", "place": "0.6 Å into the amorphous SiO₂ from interface 2, the C face, (000-1), of 4H-SiC under SiO₂", "stack": "SiO₂ on the polar faces of 4H-SiC (model 3)", "series": ["the reactions of one O vacancy (at O222, a vacancy of O) in a stack of SiO₂ on the polar faces of 4H-SiC (model 3), by the reagent"], "model": "The clean cell has 280 atoms and is 11.1 × 11.1 Å in the plane. It repeats 15 Å of 4H-SiC and 12 Å of amorphous SiO₂, with no vacuum. In the plane the 4H-SiC has r²SCAN's lattice constant (a = 3.078 Å). The film is one small, fully bonded network of about 2.2 g/cm³, which stands in for the glass. Interface 1 has 11 Si–O bonds to the film, with one C adatom on a hollow between three Si (the H3 site). Interface 2 has six C–Si and three C–O bonds to the film. The cell is one of 48 networks that were annealed by switching bonds under a model of springs, with eight H atoms on chosen sorts of site. The learned potential PET-MAD relaxed the lowest, and r²SCAN chose among eight for a low energy, a clean gap, a small field in the channel and a usual density. The cell was aged until 47 anneals and pushes with PET-MAD proposed nothing that r²SCAN put 0.01 eV lower. r²SCAN then relaxed its atoms and its period. A real interface has many local structures, and this is only one.", "method": "Plane-wave PAW DFT in our DFT code, with waves that fade out about a cutoff of 510 eV and end at 561, the one k-point (¼, ¼, ¼) and 0.01 eV of Gaussian smearing. A model of springs sketched routes for this step, with its possible partners and the sides from which they meet. PET-MAD and another learned potential followed those, and proposed 2 routes. The meta-GGA r²SCAN took a single point at each one's top, and relaxed the ends of each, with all atoms free in a fixed lattice. It ran a climbing-image nudged elastic band of five inner images on 1 of them. The screened hybrid HSE06 then relaxed that route's ends and band again. The values in the double range-separated hybrid HISS are single points on HSE06's structures. The values in r²SCAN+rVV10 and the GGA RPBE are single points on r²SCAN's structures. The periodic images of each stage's fitted dipole are removed by this study's own model of layered dielectrics. Every functional's start, top and end were solved with a search for lower electronic states. This is one step at one site of one model, and another mechanism can be lower. The energies have no vibrations, tunnelling or temperature.", "known_errors": "Against 10 measured activation energies of H₂'s reaction with dangling bonds and of the H's loss, with zero-point terms, HSE06 was 0.35 eV off on average (16% of their size). That missed our marks, but beat predicting no change between like cases. The others' mean misses were: HISS 0.36 eV (17%), r²SCAN 0.39 eV (18%). At the Si and Ge of a channel, its barriers counted from H₂ in the gas were on average 0.33 eV too low (21%), and its energies to free an H atom 0.48 eV too high (18%). Some of the measured barriers count from H₂ dissolved in the oxide, which could move that first error by 0.1 eV (6%) either way. Those are all in Si, SiGe, SiC or SiO₂, and no other material's, passivant's or step's energy was checked. In 162 cases drawn at random, a wider search from another seed found a top over 0.1 eV lower in r²SCAN for 11, by up to 1.05 eV (65% of its barrier). In 124 cases, VASP's r²SCAN barrier on the same structures differed by 0.01 eV on average (0.9%). A site alone was relaxed once from the clean stack's structure, with no search for lower forms. ", "notes": ["In HSE06 and r²SCAN an atom over 5 Å away moves by over 0.4 Å between the ends, so the energies may include a change in the stack itself."], "conventions": "The reaction energy is the end's less the start's. Each is this route's own local minimum, with the reactants or the products side by side, and their lowest form can lie well under it. Atoms keep their numbers in the clean stack, but for added ones and the site's own H, which follow those, and z runs across the layers. Each near atom is given in one periodic image, so a bond may cross the cell's edge. An IAO charge is an atom's charge in our DFT code's intrinsic atomic orbitals.", "bonds_in_HSE06": {"broken": ["C15–Si201", "H281–H282"], "formed": ["C15–H282", "Si201–H281"]}, "barrier_eV": {"HSE06": 2.77, "HISS": 2.94, "r²SCAN": 2.75, "r²SCAN+rVV10": 2.75, "RPBE": 2.72}, "reverse_barrier_eV": {"HSE06": 2.36, "HISS": 2.61, "r²SCAN": 2.26, "r²SCAN+rVV10": 2.22, "RPBE": 2.16}, "reaction_energy_eV": {"HSE06": 0.41, "HISS": 0.33, "r²SCAN": 0.49, "r²SCAN+rVV10": 0.53, "RPBE": 0.56}, "eV over the neutral site alone and H₂ in the gas": {"start": {"HSE06": 0.13, "HISS": 0.1, "r²SCAN": 0.07, "r²SCAN+rVV10": -0.02, "RPBE": 0.33}, "top": {"HSE06": 2.91, "HISS": 3.04, "r²SCAN": 2.82, "r²SCAN+rVV10": 2.73, "RPBE": 3.04}, "end": {"HSE06": 0.54, "HISS": 0.43, "r²SCAN": 0.57, "r²SCAN+rVV10": 0.51, "RPBE": 0.89}}, "agreement_of_the_functionals": {"spread_of_the_barrier": "0.22 eV, or 8% of HSE06's barrier", "all_give_the_reaction_energy_one_sign": true}, "paths": {"HSE06": {"distance_along_it_angstrom": [0.0, 1.61, 2.32, 3.94, 6.46, 8.49, 10.13], "uncorrected_energy_eV": [0.0, 0.04, 0.09, 0.17, 1.01, 2.77, 0.41], "lengths_angstrom": {"C15–Si201": [1.91, 1.91, 1.91, 1.91, 1.95, 2.47, 3.16], "C15–H282": [5.17, 5.25, 5.05, 4.65, 2.77, 1.57, 1.07], "Si201–H281": [3.85, 3.66, 3.61, 3.12, 2.6, 1.7, 1.46], "H281–H282": [0.74, 0.74, 0.74, 0.74, 0.74, 0.92, 1.69]}}, "r²SCAN": {"distance_along_it_angstrom": [0.0, 1.63, 2.81, 4.84, 6.56, 8.15, 9.75], "uncorrected_energy_eV": [0.0, 0.06, 0.13, 0.42, 1.26, 2.75, 0.5], "lengths_angstrom": {"C15–Si201": [1.9, 1.9, 1.91, 1.92, 1.97, 2.48, 3.15], "C15–H282": [5.12, 5.04, 4.79, 3.61, 2.44, 1.58, 1.07], "Si201–H281": [3.77, 3.66, 3.45, 3.19, 2.42, 1.7, 1.45], "H281–H282": [0.74, 0.74, 0.74, 0.74, 0.73, 0.92, 1.69]}}}, "hydrogen's_vibrations_in_r²SCAN": {"moving_atoms_with_all_others_held": ["H281", "H282"], "harmonic_modes_per_cm": {"start": [123, 216, 246, 356, 478, 4431], "top": ["1022i", 635, 1118, 1294, 1856, 2210], "end": [750, 813, 894, 1159, 2333, 3213], "H₂ in the gas": [4437]}, "zero_point_energy_to_add_eV": {"barrier": {"H": 0.078, "D": 0.055}, "top_over_H₂_in_the_gas": {"H": 0.17, "D": 0.12}, "reverse_barrier": {"H": -0.127, "D": -0.09}, "reaction_energy": {"H": 0.205, "D": 0.145}}}, "rates": {"about": "Estimates as (kT/h) exp(−barrier/kT), with any zero-point term above, and with no entropy or tunnelling. They are for atoms that already lie as at that end, so the supply of a reactant isn't in them. A barrier under 0.15 eV has none, nor has a path with no top between its ends, or an end that is held or that lies over a dip. The isotope ratio is from the harmonic partition functions of the modes above. An error of 0.1 eV is a factor of 18 at 125 °C, and of 6 at 400 °C.", "forward at 125 °C": {"log10_per_second": {"HSE06": -23.1, "HISS": -25.3, "r²SCAN": -22.9, "r²SCAN+rVV10": -22.9, "RPBE": -22.5}, "spread_in_decades": 2.8, "rate_over_that_with_D_for_every_moving_H": 1.3}, "forward at 400 °C": {"log10_per_second": {"HSE06": -8.2, "HISS": -9.4, "r²SCAN": -8.0, "r²SCAN+rVV10": -8.0, "RPBE": -7.8}, "spread_in_decades": 1.6, "rate_over_that_with_D_for_every_moving_H": 1.6}, "reverse at 125 °C": {"log10_per_second": {"HSE06": -15.3, "HISS": -18.5, "r²SCAN": -14.1, "r²SCAN+rVV10": -13.6, "RPBE": -12.8}, "spread_in_decades": 5.7, "rate_over_that_with_D_for_every_moving_H": 3.2}, "reverse at 400 °C": {"log10_per_second": {"HSE06": -3.6, "HISS": -5.4, "r²SCAN": -2.8, "r²SCAN+rVV10": -2.5, "RPBE": -2.1}, "spread_in_decades": 3.3, "rate_over_that_with_D_for_every_moving_H": 2.2}}, "electrons_in_HSE06": {"gap of 4H-SiC, eV": 3.13, "start": {"iao_charges": {"H281": 0.01, "H282": -0.01, "C15": -1.07, "Si201": 1.64}}, "top": {"iao_charges": {"H281": -0.08, "H282": 0.12, "C15": -1.08, "Si201": 1.67}, "localised orbitals over the valence edge of 4H-SiC": [{"eV": -0.23, "spin": "both", "filling": 1.0, "largest_shares": {"C15": 0.12, "H281": 0.05, "C43": 0.03, "C44": 0.03}}]}, "end": {"iao_charges": {"H281": -0.22, "H282": 0.17, "C15": -1.0, "Si201": 1.57}}}, "ends_in_HSE06": {"start": [{"atom": "H281", "bonds_angstrom": {"H282": 0.742}}, {"atom": "H282", "bonds_angstrom": {"H281": 0.742}}, {"atom": "C15", "bonds_angstrom": {"Si30": 1.897, "Si201": 1.906, "Si28": 1.922, "Si29": 1.931}, "bond_angles_degrees": [103.6, 105.2, 107.3, 109.5, 113.7, 117.0]}, {"atom": "Si201", "bonds_angstrom": {"O266": 1.615, "O245": 1.617, "O237": 1.627, "C15": 1.906}, "bond_angles_degrees": [96.2, 103.7, 104.4, 115.3, 118.3, 118.6]}], "end": [{"atom": "H281", "bonds_angstrom": {"Si201": 1.458}}, {"atom": "H282", "bonds_angstrom": {"C15": 1.07}}, {"atom": "C15", "bonds_angstrom": {"H282": 1.07, "Si29": 1.84, "Si28": 1.855, "Si30": 1.86}, "bond_angles_degrees": [102.5, 103.0, 105.8, 114.2, 114.6, 114.7]}, {"atom": "Si201", "bonds_angstrom": {"H281": 1.458, "O266": 1.584, "O245": 1.626, "O237": 1.627}, "bond_angles_degrees": [99.7, 103.6, 105.6, 113.2, 114.9, 119.1]}]}, "near_atoms_in_HSE06_angstrom": {"start": {"H282": [0.58, -0.82, -3.78], "H281": [0.26, -0.6, -4.41], "C15": [-0.97, -0.19, 1.11], "Si201": [-0.99, -0.51, -0.77], "Si30": [0.72, 0.34, 1.78], "H185": [2.0, -0.98, 0.16], "O266": [-0.57, -1.97, -1.32], "C4": [1.96, -0.94, 1.26], "O237": [0.05, 0.33, -1.71], "C1": [1.23, 2.07, 1.2], "O251": [-0.67, 2.68, -1.35], "O245": [-2.55, -0.37, -1.17], "Si28": [-1.46, -1.89, 1.85], "Si200": [0.36, 1.82, -2.22], "Si29": [-2.28, 1.05, 1.8], "O258": [1.87, 2.21, -1.81], "H188": [-0.15, -3.15, 0.25], "Si197": [2.37, 2.39, -0.31], "C14": [-0.19, -3.14, 1.33], "C45": [0.67, 0.33, 3.7], "Si202": [-3.8, 0.52, -0.64], "H186": [-3.16, -2.4, 0.19], "Si207": [-1.06, -3.12, -2.32], "C12": [-3.99, 0.57, 1.2], "C43": [-1.47, -1.88, 3.74], "C44": [-2.3, 1.05, 3.69], "O252": [0.23, 2.18, -3.78], "O270": [3.27, -1.61, -4.69], "O246": [-1.07, -2.49, -5.92], "O227": [1.34, -1.68, -6.43], "Si209": [0.39, -3.0, -6.38]}, "top, those over 0.1 Å from the start": {"H282": [0.0, 0.0, 0.0], "H281": [0.59, -0.02, -0.71], "C15": [-0.99, -0.16, 1.2], "Si201": [-0.96, -0.44, -1.26], "Si30": [0.71, 0.33, 1.89], "O266": [-0.54, -1.96, -1.42], "O237": [-0.39, 0.33, -2.6], "O251": [-0.69, 2.41, -1.29], "Si200": [0.29, 1.79, -2.42], "O258": [1.76, 1.88, -1.77], "Si197": [2.3, 2.27, -0.3], "Si207": [-1.0, -3.17, -2.38], "O252": [0.42, 2.53, -3.83], "O227": [1.32, -1.58, -6.43]}, "end, those over 0.1 Å from the start": {"H282": [-1.09, -0.18, 0.43], "H281": [0.14, 0.18, -0.67], "C15": [-1.04, -0.17, 1.49], "Si201": [-0.8, -0.35, -1.65], "Si30": [0.71, 0.33, 1.9], "O266": [-0.47, -1.9, -1.67], "O237": [-0.28, 0.43, -2.98], "O251": [-0.7, 2.41, -1.42], "O245": [-2.36, -0.24, -1.23], "Si28": [-1.48, -1.9, 1.97], "Si200": [0.35, 1.86, -2.52], "Si29": [-2.32, 1.08, 1.94], "O258": [1.78, 1.89, -1.78], "H188": [-0.22, -3.07, 0.26], "Si197": [2.29, 2.26, -0.3], "Si202": [-3.7, 0.52, -0.63], "Si207": [-0.99, -3.21, -2.43], "C44": [-2.34, 1.08, 3.8], "O252": [0.57, 2.72, -3.86], "O227": [1.33, -1.52, -6.45], "Si209": [0.45, -2.9, -6.41]}}, "run_times": ["r²SCAN relaxation in our DFT code (280 atoms): 40 s on 16 vCPUs (AMD EPYC).", "r²SCAN single point with a search for lower states in our DFT code, 5 runs (279 to 281 atoms): 90 to 375 s each on 16 vCPUs (AMD EPYC, Intel Xeon).", "sketches of the reaction's routes from a model of springs: 3 s on 2 vCPUs (Intel Xeon).", "searches for saddles and their ends with a learned potential, and not DFT (281 atoms): 67 s on one shared H100.", "r²SCAN single point in our DFT code, 2 runs (281 atoms): 41 to 46 s each on 16 vCPUs (AMD EPYC, Intel Xeon).", "r²SCAN relaxation of a reaction's end in our DFT code, 5 runs (279 to 281 atoms): 87 to 240 s each on 16 vCPUs (AMD EPYC, Intel Xeon).", "search of the reaction's routes with the learned potential PET-MAD (281 atoms): 767 s on 16 vCPUs (Intel Xeon).", "r²SCAN elastic band in our DFT code (281 atoms): 618 s on 16 vCPUs (AMD EPYC).", "HSE06 relaxation in our DFT code (280 atoms): 263 s on 16 vCPUs (AMD EPYC).", "HSE06 single point with a search for lower states in our DFT code (280 atoms): 31 s on one H200.", "HSE06 relaxation of a reaction's end in our DFT code, 2 runs (279 to 281 atoms): 15 to 20 s each on one H100.", "HSE06 relaxation of a reaction's end in our DFT code (281 atoms): 1,050 s on 16 vCPUs (Intel Xeon).", "HSE06 elastic band in our DFT code (281 atoms): 3,372 s on 32 vCPUs (AMD EPYC).", "HSE06 single point with a search for lower states in our DFT code, 4 runs (279 to 281 atoms): 30 s each on one H100.", "HISS single point with a search for lower states in our DFT code, 4 runs (279 to 281 atoms): 44 to 55 s each on one H100.", "HISS single point with a search for lower states in our DFT code (280 atoms): 70 s on one H200.", "RPBE single point with a search for lower states in our DFT code, 5 runs (279 to 281 atoms): 58 to 201 s each on 16 vCPUs (AMD EPYC).", "r²SCAN+rVV10 single point with a search for lower states in our DFT code, 5 runs (279 to 281 atoms): 174 to 270 s each on 16 vCPUs (Intel Xeon).", "r²SCAN displacements of hydrogen in our DFT code, 3 runs (281 atoms): 203 to 571 s each on 16 vCPUs (AMD EPYC, Intel Xeon)."]}